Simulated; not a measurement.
{"formula": "Cs2NpV3F12", "space_group": "C2/m", "property": "Bader charges", "method": {"name": "r²SCAN+U (U = 1 eV on Np and 1 eV on V), with Bader's analysis of the density", "program": "our DFT code", "known_error": "In our tests on over 100 crystals, our DFT code's and VASP's mean charges of an element differed by 0.01 e in the median, and by about 0.3 e at most, in perchlorates, where our DFT code's match a calculation with all the electrons."}, "notes": ["A Bader charge is not an oxidation state: in a salt it's usually smaller, and in an alloy it also counts how the atoms share the space.", "Our own script averages the atoms' charges, and gives any maximum of the density on a bond between two like atoms of a non-metal or metalloid to those atoms.", "Electrons between the atoms, as in an electride, count as an atom's unless the density has a maximum there.", "The values leave out spin–orbit coupling.", "The remaining notes are on the crystal's structure and ground state.", "The ground state's moments on neptunium are the spins alone, without the orbital moments that spin–orbit coupling brings. The real moments on neptunium, and their order, may be quite different, or they may vanish.", "r²SCAN+U can choose the wrong magnetic order, or give one to a crystal that really has none.", "With a U, an order of the d orbitals can distort a crystal far more than it really does."], "caution": "The crystal's structure or ground state is in some doubt; see the notes after the results.", "values": {"mean_charges_e": {"Cs": 0.94, "Np": 2.37, "V": 1.8, "F": -0.8}, "mean_basin_volumes_Å3": {"Cs": 37.1, "Np": 18.9, "V": 9.4, "F": 15.0}}, "structure": {"cell": {"a": 12.858, "b": 7.419, "c": 7.762, "beta": 125.28}, "sites": [["Cs", "4i", 0.3968, 0, 0.6384], ["Np", "2a", 0, 0, 0], ["V", "2c", 0, 0, 0.5], ["V", "4e", 0.25, 0.25, 0], ["F", "4i", 0.0969, 0, 0.3607], ["F", "4i", 0.2334, 0, 0.0917], ["F", "8j", 0.1059, 0.28, 0.0275], ["F", "8j", 0.1198, 0.1965, 0.6937]], "relaxed_in": "r²SCAN+U (U = 1 eV on Np and 1 eV on V)", "starting_structure": "a calculated one from the Alexandria database"}, "ground_state": {"method": "r²SCAN+U", "program": "our DFT code", "energy_above_hull_meV_per_atom": 47, "magnetic_order": "ferromagnetic", "kind_of_order_is_decided_in_this_method": false}, "notes_on_the_results": {"notes": ["The remaining notes are on the crystal's structure and ground state.", "The crystal's relaxation moved far from the starting structure.", "The crystal's relaxation began in space group R-3m with 18 atoms in the primitive cell, and didn't keep that symmetry.", "The magnetic order is undecided, since the lowest states are too close to rank with confidence.", "The ground state's Fermi level lies about 0.1 eV below a gap of about 1.9 eV, with 1 hole between them for every 18 atoms.", "The crystal comes out as a metal with its U, which suits insulators: a U favours moments, and an order of charges or orbitals that would open a gap can be missed."]}, "run_times": {"this_property": ["Our DFT code, r²SCAN+U single point with Bader charges (18 atoms, 320 k-points, spin-polarised): 65 s on 16 vCPUs (AMD EPYC)."]}}